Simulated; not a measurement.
{"formula": "MgCo2Si", "space_group": "P4/mmm", "property": "electric field gradients and quadrupole couplings", "method": {"name": "r²SCAN", "program": "dft", "known_error": "In our tests on 74 crystals, none a known magnet or with a U, 83 quadrupole couplings lay typically 10% from the measured ones, but small ones can be far off, and in four salts with nearly degenerate d orbitals Fe's Mössbauer splittings were mostly 1.6 to 3 times too large."}, "notes": ["The gradients are for atoms at rest. Vzz is the tensor's principal value of largest size. A coupling is the size of eQVzz/h, for the isotope's tabulated quadrupole moment Q (Stone, IAEA, INDC(NDS)-0833, 2021).", "The gradients are those of the magnetic state, whose order, uneven filling of the orbitals or slight distortion can give a site a gradient or an asymmetry that the structure's symmetry forbids. Where it makes a site's atoms differ, the largest is given. An NQR line leaves out the hyperfine field of that order, which would split it.", "The remaining notes are on the crystal's structure and ground state.", "r²SCAN puts the magnetic metals Cr, Fe and Co too low in energy beside many of their compounds, so one that has been made can seem unstable, most of all where that element is among its competing phases.", "r²SCAN can give a metal moments that are too large, or that the real one lacks, and can choose the wrong order."], "caution": "Some of these results are doubtful; see the notes after them.", "structure": {"cell": {"a": 2.782, "c": 6.083}, "sites": [["Mg", "1a", 0, 0, 0], ["Co", "2h", 0.5, 0.5, 0.288], ["Si", "1b", 0, 0, 0.5]], "relaxed_in": "r²SCAN", "starting_structure": "a calculated one from the Alexandria database"}, "values": {"sites": {"Mg": {"Vzz_1e21_V_per_m2": 0.48, "asymmetry": 0.0, "isotope": "25Mg", "quadrupole_coupling_size_MHz": 2.32, "highest_NQR_line_MHz": 0.695}, "Co": {"Vzz_1e21_V_per_m2": 0.9, "asymmetry": 0.0, "Vzz_axis": "along c (towards a neighbouring Co)", "isotope": "59Co", "quadrupole_coupling_size_MHz": 9.12, "highest_NQR_line_MHz": 1.95}, "Si": {"Vzz_1e21_V_per_m2": -1.91, "asymmetry": 0.0}}}, "ground_state": {"method": "r²SCAN", "program": "dft", "energy_above_hull_meV_per_atom": 60, "magnetic_order": "antiferromagnetic"}, "notes_on_the_results": {"notes": ["By Löwdin's projections, Co's d orbitals hold 8.14 electrons, and dxy + dx²−y² − (dxz + dyz)/2 − dz² is −0.03, with z along the axis of Vzz. These counts move charge from anions to cations, so they compare only between sites with like neighbours, and to about 0.03 electron. A positive imbalance makes Vzz more positive, but uneven p orbitals, which aren't counted, often outweigh it.", "At Mg and Si, a coarser mesh of k-points may change the gradient by up to a quarter, or by 0.04 × 10²¹ V/m² where it is small."]}, "run_times": {"this_property": ["r²SCAN single point with electric field gradients, 2 runs (8 atoms, spin-polarised): 18 s (2,016 k-points) and 21 s (4,050 k-points) on 16 vCPUs (AMD EPYC).", "r²SCAN single point (8 atoms, 2,268 k-points, spin-polarised): 28 s on 16 vCPUs (AMD EPYC).", "Together these used 18 vCPU-minutes."]}}